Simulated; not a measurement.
{"formula": "LaZrRh", "space_group": "P4/nmm", "property": "optical response and colour of a metal", "method": {"name": "r²SCAN", "program": "dft", "known_error": "In our tests on 21 metals, its reflectance near 633 nm missed the measured one by 4 percentage points in the median, but by 19 to 28 in copper, TiN and AuAl₂, and in an earlier test by 38 in VN."}, "notes": ["The spectrum is that of independent particles, without local fields or spin–orbit coupling. The free electrons' damping isn't calculated, but taken as 0.1 eV. The transitions between bands are smeared by 0.1 eV, and their lifetimes, which would smooth peaks and dips, are left out.", "A reflectance is a flat surface's at normal incidence, and the colour is that of its mirror reflection in daylight. They and ε are means over polarisations. The film is free-standing and has that mean ε, and the sunlight is AM1.5G. The sphere is far smaller than the wavelength, and a value for a range is a mean over photon energy. The dip is the lowest clear local minimum from 390 to 750 nm, and its place is only rough.", "r²SCAN misplaces the f levels of La, so the transitions from or to them are unreliable.", "The lowest plasmon is taken as the first energy at which ε₁ rises through zero with an ε₂ under 2, or under 5 if that zero is sharp. The strongest peak of energy loss can lie far higher. Over 8 eV ε₁ often grazes zero, so the plasmon can be many eV wide, and another zero could have counted. Its energy hasn't been tested against measurement."], "values": {"unscreened_plasma_energy_of_free_electrons_eV": 4.4, "least_unscreened_plasma_energy_over_polarisations_eV": 4.22, "polarisation_of_plasmon_and_onset": "along c", "lowest_plasmon_eV": 12.24, "interband_onset_eV": null, "reflectance_percent": {"450 nm": 51, "550 nm": 47, "633 nm": 50, "650 nm": 51}, "permittivity_at_633_nm": {"ε1": 1.6, "ε2": 17}, "dip_in_reflectance": {"wavelength_nm": 560, "reflectance_percent": 47}, "interband_ε2": {"0.5 eV": 40, "0.75 eV": 20, "1 eV": 16, "1.25 eV": 23, "1.5 eV": 25, "2 eV": 16, "3 eV": 15, "5 eV": 9.3}, "colour_CIELAB": {"L*": 75, "a*": 2, "b*": -3, "C*": 3}, "sunlight_absorbed_by_an_opaque_piece_percent": 45, "daylight_through_a_10_nm_film_percent": 27, "width_of_hyperbolic_range_eV": 0.0, "absorption_of_a_small_sphere_in_water_um2_per_um3": {"400 to 700 nm": 14, "700 to 1350 nm": 6.0}, "mean_interband_ε2_from_800_to_2500_nm": 22}, "structure": {"origin_choice": 2, "cell": {"a": 4.727, "c": 6.637}, "sites": [["La", "2c", 0.25, 0.25, 0.3829], ["Zr", "2a", 0.75, 0.25, 0], ["Rh", "2c", 0.25, 0.25, 0.8064]], "relaxed_in": "r²SCAN", "starting_structure": "a calculated one from the Open Quantum Materials Database"}, "ground_state": {"method": "r²SCAN", "program": "dft", "energy_above_hull_meV_per_atom": 0, "magnetic_order": "none"}, "notes_on_the_results": {"notes": ["The free electrons' plasma energy is 4.40 eV (4.2 across c and 4.8 along c). The plasmon is given for light polarised along c, where the crystal conducts best. That polarisation's ε₁ first rises through zero at 1.14 eV, but with an ε₂ of 25 that is too damped to count as a plasmon. The lowest zero that is sharp, or has little loss, is the plasmon at 12.24 eV.", "Up to 8 eV, the mean ε₂ of the transitions between bands has a local peak of 26 at 1.4 eV. For light polarised along c, the ε₂ of the transitions between bands is already over 1 at 0.3 eV, the lowest energy that is looked at, so no onset is given. A clear window, in which it stays under 1 just above the plasmon, is looked for only where the plasmon lies under 5 eV.", "At 633 nm, by axis, ε is 4.9 + 17i across c and −4.9 + 16i along c. Depending on the polarisation, it reflects 47% across c and 57% along c, a contrast of 10 points.", "The absorption of a small sphere of it in water has no strong, clear peak between 0.5 and 5 eV, but rises to 57 μm² per μm³ by 5 eV. The sphere's plasmon needs ε₁ near −3.5 and a small ε₂.", "From 1.37 eV to 3.03 eV, ε₁ is negative for one polarisation and positive for another, and that is the widest of several such stretches. But to count as hyperbolic it has to be larger in size than ε₂ in both, and no such range is 0.05 eV wide. Within that stretch it comes nearest at 1.96 eV, where ε is 4.9 + 17i across c and −4.9 + 16i along c."]}, "run_times": {"this_property": ["r²SCAN single point with independent-particle optics (6 atoms, 392 k-points, 196-point k-mesh for the optics, 128 bands, k·p interpolation between the k-points): 52 s on 4 vCPUs (AMD EPYC)."]}}